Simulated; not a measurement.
{"formula": "NaIn2AlCl6", "space_group": "P-3m1", "property": "orbital make-up of the electronic states", "method": {"name": "r²SCAN+rVV10, with Löwdin's projections of the states", "program": "our DFT code", "known_error": "In our tests on 61 crystals, our DFT code and VASP agreed within 0.05 eV on a centre and 1 point on a share nine times in ten, but another choice of orbitals often changes a share by 10 to 60% of itself, and typically moves a centre by 0.1 eV, or by 0.3 for an early metal's d and 0.7 for a metal's p."}, "notes": ["Our DFT code projects the states on free atoms' orbitals, made orthogonal by Löwdin's method, and our own script averages over energy, so counts and shares are approximate.", "A shell's centre is the mean energy of the middle 80% of its filled states, over all its element's atoms, and its marks are the means around their 10% and 90% points. Its count includes its share of the bonds, so a formally empty shell has one too.", "Energies are from the valence-band top, and states are counted down to −17 eV. A shell may have gaps between its marks, so its centre is a mean and needn't be a level. Weight in a distant band can pull a mark far out, and the centre too.", "The shares of the highest filled and the lowest empty state are means over any states that are degenerate with them. Those within 0.3 eV can differ, since a flatter band nearby can outweigh that state.", "The rest of the states lies in shells that aren't named, such as most elements' outer s, or in no orbital, as between the atoms. Most metals' empty p shells aren't projected on, so their neighbours' counts and shares take in part of that weight.", "These states are calculated without spin–orbit coupling, which would split In 5p.", "The remaining notes are on the crystal's structure and ground state.", "The gap of a halide in r²SCAN+rVV10 is typically 25 to 35% too narrow, by our tests."], "structure": {"cell": {"a": 6.872, "c": 6.59}, "sites": [["Na", "1a", 0, 0, 0], ["In", "2d", "1/3", "2/3", 0.3472], ["Al", "1b", 0, 0, 0.5], ["Cl", "6i", 0.1603, 0.8397, 0.704]], "relaxed_in": "r²SCAN+rVV10", "starting_structure": "a calculated one from the Alexandria database"}, "values": {"filled_shells": {"In 5s": {"electrons_per_atom": 1.9, "centre_eV": -1.63, "lower_mark_eV": -4.3, "upper_mark_eV": -0.1}, "In 5p": {"electrons_per_atom": 0.7, "centre_eV": null, "lower_mark_eV": null, "upper_mark_eV": -1.0}, "Al 3p": {"electrons_per_atom": 1.6, "centre_eV": null, "lower_mark_eV": null, "upper_mark_eV": -3.6}, "Cl 3p": {"electrons_per_atom": 5.5, "centre_eV": -2.47, "lower_mark_eV": -4.3, "upper_mark_eV": -1.2}}, "shares_within_0.3_eV_of_the_valence_band_top_percent": {"In 5s": 54, "Cl 3p": 41, "In 5p": 3, "the rest": 1}, "shares_within_0.3_eV_of_the_conduction_band_bottom_percent": {"In 5p": 73, "Cl 3p": 6, "In 5s": 1, "Al 3p": 1, "the rest": 19}, "shares_of_the_highest_filled_state_percent": {"In 5s": 52, "Cl 3p": 45, "In 5p": 2}, "shares_of_the_lowest_empty_state_percent": {"In 5p": 78, "Cl 3p": 1, "In 5s": 1, "the rest": 20}}, "ground_state": {"method": "r²SCAN+rVV10", "program": "our DFT code", "energy_above_hull_meV_per_atom": 38, "magnetic_order": "none"}, "notes_on_the_results": {"notes": ["Part of In 5p lies far down, among the s bands, which pull its lower mark down to −15.0 eV, and can pull its centre too, which comes out at −4.61 eV, so neither is given as a value.", "Part of Al 3p lies far down, among the s bands, which pull its lower mark down to −14.8 eV, and can pull its centre too, which comes out at −8.81 eV, so neither is given as a value."]}, "run_times": {"this_property": ["Our DFT code, r²SCAN+rVV10 single point with density of states (10 atoms, 100 k-points, 900-point k-mesh for the density of states): 19 s on 16 vCPUs (Intel Xeon)."]}}